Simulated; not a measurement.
{"formula": "Ba3Ag2Si2", "space_group": "C2/m", "property": "band gap", "method": {"name": "HSE06, without phonons or spin–orbit coupling", "program": "dft", "known_error": "In our tests HSE06 closed several narrow gaps, of up to 0.3 eV, and an optical one of 0.75 eV. A zero can also be false where the real crystal has a lower symmetry."}, "values": {"band_gap_eV": 0.0}, "structure": {"cell": {"a": 11.908, "b": 4.973, "c": 7.919, "beta": 110.02}, "sites": [["Ba", "2a", 0, 0, 0], ["Ba", "4i", 0.1784, 0, 0.6287], ["Ag", "4i", 0.3148, 0, 0.0831], ["Si", "4i", 0.4825, 0, 0.641]], "relaxed_in": "r²SCAN", "starting_structure": "a calculated one from the Alexandria database"}, "ground_state": {"method": "r²SCAN", "program": "dft", "energy_above_hull_meV_per_atom": 64, "band_gap_eV": 0.0, "magnetic_order": "none"}, "run_times": {"this_property": ["HSE06 single point with band energies (7 atoms, 72 k-points, bands at 13 k-points): 20 s on 16 vCPUs (AMD EPYC)."]}}